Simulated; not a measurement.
{"formula": "La2Rh3CuP4", "space_group": "P-4m2", "property": "optical response and colour of a metal", "method": {"name": "r²SCAN", "program": "dft", "known_error": "In our tests on 21 metals, its reflectance near 633 nm missed the measured one by 4 percentage points in the median, but by 19 to 28 in copper, TiN and AuAl₂, and in an earlier test by 38 in VN."}, "notes": ["The spectrum is that of independent particles, without local fields or spin–orbit coupling. The free electrons' damping isn't calculated, but taken as 0.1 eV. The transitions between bands are smeared by 0.1 eV, and their lifetimes, which would smooth peaks and dips, are left out.", "A reflectance is a flat surface's at normal incidence, and the colour is that of its mirror reflection in daylight. They and ε are means over polarisations. The film is free-standing and has that mean ε, and the sunlight is AM1.5G. The sphere is far smaller than the wavelength, and a value for a range is a mean over photon energy. The dip is the lowest clear local minimum from 390 to 750 nm, and its place is only rough.", "r²SCAN misplaces the f levels of La, so the transitions from or to them are unreliable.", "The lowest plasmon is taken as the first energy at which ε₁ rises through zero with an ε₂ under 2, or under 5 if that zero is sharp. The strongest peak of energy loss can lie far higher. Over 8 eV ε₁ often grazes zero, so the plasmon can be many eV wide, and another zero could have counted. Its energy hasn't been tested against measurement."], "structure": {"cell": {"a": 4.231, "c": 9.491}, "sites": [["La", "2g", 0, 0.5, 0.2541], ["Rh", "1a", 0, 0, 0], ["Rh", "2g", 0, 0.5, 0.6086], ["Cu", "1b", 0.5, 0.5, 0], ["P", "1c", 0.5, 0.5, 0.5], ["P", "1d", 0, 0, 0.5], ["P", "2g", 0, 0.5, 0.8671]], "relaxed_in": "r²SCAN", "starting_structure": "a calculated one from the Alexandria database"}, "values": {"unscreened_plasma_energy_of_free_electrons_eV": 4.02, "least_unscreened_plasma_energy_over_polarisations_eV": 2.17, "polarisation_of_plasmon_and_onset": "across c", "lowest_plasmon_eV": 16.53, "interband_onset_eV": null, "reflectance_percent": {"450 nm": 38, "550 nm": 36, "633 nm": 43, "650 nm": 45}, "permittivity_at_633_nm": {"ε1": -0.45, "ε2": 10}, "dip_in_reflectance": {"wavelength_nm": 510, "reflectance_percent": 34}, "interband_ε2": {"0.5 eV": 62, "0.75 eV": 37, "1 eV": 25, "1.25 eV": 23, "1.5 eV": 17, "2 eV": 10, "3 eV": 12, "5 eV": 9.1}, "plasmonic_quality_−ε1/ε2_at_633_nm": 0.04, "colour_CIELAB": {"L*": 67, "a*": 7, "b*": -1, "C*": 7}, "sunlight_absorbed_by_an_opaque_piece_percent": 47, "daylight_through_a_10_nm_film_percent": 43, "width_of_hyperbolic_range_eV": 0.0, "absorption_of_a_small_sphere_in_water_um2_per_um3": {"400 to 700 nm": 17, "700 to 1350 nm": 7.7}, "mean_interband_ε2_from_800_to_2500_nm": 30}, "ground_state": {"method": "r²SCAN", "program": "dft", "energy_above_hull_meV_per_atom": 16, "magnetic_order": "none"}, "notes_on_the_results": {"notes": ["The free electrons' plasma energy is 4.02 eV (4.7 across c and 2.2 along c). The plasmon is given for light polarised across c, where the crystal conducts best. That polarisation's ε₁ first rises through zero at 1.98 eV, but with an ε₂ of 9.1 that is too damped to count as a plasmon. The lowest zero that is sharp, or has little loss, is the plasmon at 16.53 eV.", "Up to 8 eV, the mean ε₂ of the transitions between bands has a local peak of 12 at 3.0 eV. For light polarised across c, the ε₂ of the transitions between bands is already over 1 at 0.3 eV, the lowest energy that is looked at, so no onset is given. A clear window, in which it stays under 1 just above the plasmon, is looked for only where the plasmon lies under 5 eV.", "At 633 nm, depending on the polarisation, it reflects 41% across c and 48% along c, a contrast of 7 points.", "Between 0.5 and 5 eV, a small sphere of it in water absorbs with its most prominent peak at 2.08 eV, where its cross-section for each volume is 19 μm² per μm³ and ε is 1.3 + 8.5i for the polarisation that absorbs most. By 5 eV that cross-section has risen further, to 44. The sphere's plasmon needs ε₁ near −3.5 and a small ε₂.", "From 0.3 eV, the lowest energy that is looked at, to 0.81 eV, ε₁ is negative for one polarisation and positive for another, and that is the widest of several such stretches. But to count as hyperbolic it has to be larger in size than ε₂ in both, and no such range is 0.05 eV wide. Within that stretch it comes nearest at 0.37 eV, where ε is −128 + 98i across c and 37 + 75i along c."]}, "run_times": {"this_property": ["r²SCAN single point with independent-particle optics (10 atoms, 384 k-points, 192-point k-mesh for the optics, 148 bands, k·p interpolation between the k-points): 79 s on 4 vCPUs (AMD EPYC)."]}}